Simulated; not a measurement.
{"formula": "Cs5KH6", "space_group": "C2/m", "property": "refractive index and optical absorption", "method": {"name": "r²SCAN+rVV10 by independent particles, moved to HSE06's gap, without excitons, local fields, phonons or spin–orbit coupling", "program": "dft", "known_error": "In our tests on 54 crystals with direct gaps over 1.2 eV, it missed the refractive index measured below the gap by 3% on average, while Abbe numbers were about a quarter too high, and absorption near the edge was often only half the measured."}, "notes": ["The onsets share the error of HSE06's gap. In our tests on 150 semiconductors to which it gave 1 to 4 eV, HSE06 missed the measured gap by 0.3 eV on average, and was up to about 1 eV too narrow in ionic ones.", "The remaining notes are on the crystal's structure and ground state.", "The gap in r²SCAN+rVV10 is typically 20 to 30% too narrow, by our tests."], "values": {"refractive_index_at_long_wavelengths": 1.69, "electronic_permittivity": 2.87, "refractive_index_at_589_nm": 1.75, "birefringence_at_long_wavelengths": 0.001, "birefringence_at_589_nm": 0.001, "abbe_number": 15, "onset_of_direct_absorption_at_1_per_μm_eV": 3.32, "onset_above_band_gap_eV": 0.04, "onset_of_direct_absorption_at_10_per_μm_eV": 4.04, "direct_absorption_at_589_nm_per_μm": 0, "efficiency_of_an_ideal_solar_cell_0.5_μm_thick_by_direct_absorption_percent": 2.1}, "structure": {"cell": {"a": 7.583, "b": 13.111, "c": 7.56, "beta": 109.52}, "sites": [["Cs", "2a", 0, 0, 0], ["Cs", "4g", 0, 0.331, 0], ["Cs", "4h", 0, 0.1665, 0.5], ["K", "2d", 0, 0.5, 0.5], ["H", "4i", 0.2675, 0, 0.7411], ["H", "8j", 0.2362, 0.3434, 0.739]], "relaxed_in": "r²SCAN+rVV10", "starting_structure": "a calculated one from the Alexandria database"}, "ground_state": {"method": "r²SCAN+rVV10", "program": "dft", "energy_above_hull_meV_per_atom": 15, "magnetic_order": "none"}, "notes_on_the_results": {"notes": ["Every transition is moved up by 0.67 eV, which makes the least direct gap 3.29 eV, as in HSE06. That is also its band gap, to within 0.02 eV.", "The transition across r²SCAN+rVV10's least direct gap, at Γ, is allowed: its Kane energy 2|p|²/m is 1.22 eV, as a mean over polarisations.", "The polarisations' onsets lie close together: their spread, from where one reaches 1 per μm to where all do, is 0.03 eV.", "Up to 10 eV, the mean ε₂, smoothed by 0.1 eV, has peaks of 1.8 at 4.8 eV, 3.0 at 6.3 eV, 3.2 at 7.4 eV and 1.4 at 8.6 eV."]}, "run_times": {"this_property": ["HSE06 single point with band energies (12 atoms, 3×3×3 k-mesh, bands at 4 k-points): 12 s on 16 vCPUs (Intel Xeon).", "r²SCAN+rVV10 single point with independent-particle optics (12 atoms, 60 k-points, 93 bands, k·p interpolation between the k-points): 62 s on 4 vCPUs (Intel Xeon).", "r²SCAN+rVV10 single point with independent-particle optics (12 atoms, 60 k-points, 1 k-point for the optics, 27 empty bands): 27 s on 4 vCPUs (Intel Xeon).", "Together these used 9.1 vCPU-minutes."]}}